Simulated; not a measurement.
{"formula": "C26H20Mn2N4O12P2", "space_group": "P-1", "property": "magnetocrystalline anisotropy and orbital moments", "method": {"name": "r²SCAN with spin–orbit coupling, in the projected form, by second variation", "program": "dft", "known_error": "On insulators with first-row d³ or high-spin d⁵ ions in our tests, it missed the measured anisotropy by up to 0.35 meV per magnetic atom. On eight of those in the DFT code, second variation missed by up to 0.13 meV, which was half of that crystal's measured value, and gave the wrong sign for one with a tiny anisotropy. r²SCAN has no unique form for spins that can tilt. On 60 random magnets with small cells, in the DFT code but with older PAW data and coarser k-meshes, the spin–orbit part in its multicollinear form, which we trust less, differed from the projected form's by a median of 21%, and had the other sign for 6. In the projected form, second variation came within 10% of self-consistent runs for 56 of the 58 of those that had both."}, "notes": ["The anisotropy is for 0 K, and includes the dipolar energy.", "The remaining notes are on the crystal's structure and ground state.", "Without a U, the gap in r²SCAN+rVV10 of a compound with moments on an open d shell can be several times too narrow.", "r²SCAN+rVV10 can choose the wrong magnetic order, or give one to a crystal that really has none."], "structure": {"cell": {"a": 7.606, "b": 9.397, "c": 10.616, "alpha": 113.85, "beta": 91.49, "gamma": 102.43}, "sites": [["N", "2i", 0.1005, 0.2005, 0.3079], ["N", "2i", 0.3286, 0.3821, 0.2077], ["H", "2i", 0.0198, 0.3663, 0.6948], ["H", "2i", 0.0787, 1.0096, 0.7188], ["H", "2i", 0.1363, 0.9106, 0.47], ["H", "2i", 0.1464, 0.5303, 0.9395], ["H", "2i", 0.2253, 0.6314, 0.7335], ["H", "2i", 0.2904, 0.8918, 0.2084], ["H", "2i", 0.3843, 0.3028, 0.811], ["H", "2i", 0.4245, 0.7991, 0.6397], ["H", "2i", 0.4355, 0.1725, 0.5622], ["H", "2i", 0.4602, 0.4082, 0.05], ["Mn", "2i", 0.1923, 0.1236, 0.0964], ["C", "2i", 0.0119, 0.889, 0.644], ["C", "2i", 0.041, 0.3212, 0.5864], ["C", "2i", 0.0445, 0.833, 0.5051], ["C", "2i", 0.1567, 0.4207, 0.5377], ["C", "2i", 0.1826, 0.3539, 0.3961], ["C", "2i", 0.2469, 0.5835, 0.625], ["C", "2i", 0.3008, 0.4507, 0.3421], ["C", "2i", 0.3561, 0.6756, 0.5729], ["C", "2i", 0.3853, 0.6121, 0.4306], ["C", "2i", 0.4393, 0.4699, 0.1572], ["C", "2i", 0.4741, 0.3681, 0.7641], ["C", "2i", 0.4847, 0.0162, 0.9349], ["C", "2i", 0.4981, 0.7027, 0.3726], ["P", "2i", 0.0529, 0.7416, 0.0668], ["O", "2i", 0.0266, 0.881, 0.0346], ["O", "2i", 0.1185, 0.3608, 0.9191], ["O", "2i", 0.1601, 0.6462, 0.9508], ["O", "2i", 0.1809, 0.8145, 0.2103], ["O", "2i", 0.3614, 0.0826, 0.9291], ["O", "2i", 0.4106, 0.0287, 0.1559]], "relaxed_in": "r²SCAN+rVV10", "starting_structure": "a measured one from the Crystallography Open Database"}, "values": {"anisotropy_constant_MJ_per_m3": 0.013, "anisotropy_energy_meV_per_magnetic_atom": 0.028, "easy_axis": "[0.69 1 −0.68]", "hard_axis": "[1 0.44 0.61]", "direction_is_clear_of_the_known_error": false}, "ground_state": {"method": "r²SCAN+rVV10", "program": "dft", "energy_above_hull_meV_per_atom": 177, "magnetic_order": "antiferromagnetic"}, "notes_on_the_results": {"notes": ["In the calculated order, spins are opposed in all of the Mn–Mn pairs at 3.33 Å. The real crystal's pattern can be another.", "Spin–orbit coupling is added to the collinear state by second variation. In r²SCAN the spin moments within atomic spheres are Mn ±4.18 μB. Without spin–orbit coupling, and on a rough k-mesh, the gap is about 1.3 eV.", "The easiest direction comes out as [0.69 1 −0.68]. Spins along [−0.70 1 0.73] cost 0.0280 meV per magnetic atom more, and along [1 0.44 0.61], the hardest, 0.0715. The barrier between the first two is K = 0.0134 MJ/m³. K is less than semilocal functionals usually miss by in an insulator, so which direction is easier isn't settled.", "In meV per magnetic atom, the energy along [−0.70 1 0.73] less that along [0.69 1 −0.68] is made of +0.0279 from spin–orbit coupling in second variation and +0.0002 from the dipolar fields between the atoms (without a sample's shape). Half the change in each element's spin–orbit energy is N −0.0010, H +0.0000, Mn +0.0290, C −0.0006, P +0.0009, O −0.0003. That splits what two elements cause together equally between them, and would add up to the first part if second order were exact.", "Orbital moments projected on orthogonalised (Löwdin) atomic orbitals are all under 0.002 μB.", "The dipolar part is summed over the spin density of the run without spin–orbit coupling. It leaves out each atom's field on itself, taking an atom to be all the points that lie nearest to it. With touching spheres as the atoms, it would be +0.0021 meV per magnetic atom, in place of +0.0002.", "In its projected form, r²SCAN sees the spin density only along the direction that is being tested, so a tilt of the spins away from that direction has no exchange field.", "The finest k-mesh has 144 points, with a smearing of 0.05 eV. The directions are compared by their free energies at that smearing. The PAW data and the cutoff, of 594 eV, are the defaults of the DFT code."]}, "run_times": {"this_property": ["r²SCAN single point (66 atoms, 18 k-points, spin-polarised): 88 s on 8 vCPUs (Intel Xeon).", "NumPy and SciPy, dipolar sum over the spin density: 58 s on 8 vCPUs (Intel Xeon).", "r²SCAN single point with force-theorem magnetic anisotropy, continued from the converged state, 2 runs (66 atoms, 18 k-points, spin-polarised): 2.2 min and 13 min (144-point k-mesh for the non-self-consistent bands) on 8 vCPUs (Intel Xeon).", "Together these used 2.4 vCPU-hours."]}}